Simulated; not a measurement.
{"step": "Mo(cyclo[CCHCHCHCHCH])(CO)3* → Mo(CO)3* + cyclo[CCHCHCHCHCH]*", "face": "Mo(110)", "about": "Part of a network of reactions for the thermal atomic layer deposition of Mo on itself. The slab was cut from the crystal at rev-vdW-DF2's lattice (a = 3.149 Å), and is 6.7 Å thick, with its lowest 50% of atoms held. In rev-vdW-DF2's tests of this slab with Cl, CO and an adatom, a finer k-mesh than the energies' moved an energy of adsorption by up to 0.03 eV (1.5%), a wider cell (where the site was the same) by 0.02 eV (0.8%), and more held layers by 0.02 eV (0.9%), where the percentages are of those energies' mean size. ", "method": "Plane-wave PAW DFT in our DFT code. rev-vdW-DF2 made the structures and vibrations, from starts that learned potentials proposed, and r²SCAN+rVV10, optB88-vdW and RPBE are single points on those structures. optB88-vdW is close kin to rev-vdW-DF2, so their agreement shows little, and RPBE has no dispersion, so it binds large fragments too weakly. A star marks what is adsorbed. Each fragment is alone in its cell on a clean face, where a film that grows is crowded and rough. Energies are electronic, with no zero-point energy unless they say so. The slab is Mo100, with its lowest 50 atoms held, in a cell of 1.75 nm² by 25 Å, with a dipole correction. Its k-mesh is 2×2 shifted for structures and 3×3 for energies, which are extrapolated from a Gaussian smearing of 0.2 eV. Each energy had a search for lower electronic states. rev-vdW-DF2's also tested for a magnet, and the other methods have spin only where it found one. Wavenumbers are with the slab held still, so by the reduced mass the stretch of a bond to one of its atoms is too low, by up to about half where that atom is much the lighter. Reactants and products are each at their lowest found, and apart, from runs that aren't among those timed here. Atoms count as bonded within 1.22 times the sum of their covalent radii plus 0.1 Å, and hollows of different stacking aren't told apart.", "search": "The learned potential PET-MAD began 32 scans, and refined the lowest, which it also tried at 24 other places. Another learned potential climbed from 32 copies of the lowest tops. DFT tried 4 of the lowest paths, and a lower one may exist. Moves between sites and conformers are taken to be faster than the step. One calculator jumped between all these structures, which is the likely cause of any warning on its trajectory's energy.", "known_errors": ["Against 15 barriers of small molecules on Ru, Rh, Ir and NiAl, derived from measurements (three are those of functionals that match molecular beams, one of them RPBE), the mean absolute error was 0.41 eV (46% of the mean size) in rev-vdW-DF2, 0.50 (55%) in r²SCAN+rVV10, 0.35 (39%) in optB88-vdW and 0.16 (18%) in RPBE. On average rev-vdW-DF2 put the 7 from the gas 0.56 eV (77%) too low, the 5 splittings on the surface 0.29 eV (31%) too low and the 3 recombinations 0.28 eV (22%) too high. In rev-vdW-DF2, 29 differences between them of over 0.2 eV (0.87 on average) were 58% off, and 86% had the right sign. So rev-vdW-DF2 missed our pass mark (0.2 eV and 25%, with differences under 50% off and 85% right in sign). RPBE met it. Trends between faces are barely tested. No measured case had a halogen, a precursor or a large ligand, or was on Mo or a silicide.", "In all 26 whole reactions that were checked against tabulated enthalpies (of metal halides, carbonyls and RuO₄), all four methods put the way from the gaseous precursor to the film too far uphill, by a mean 1.6 to 1.9 eV a molecule (47% to 57% of the mean size). Their spread doesn't show this error, and how it's shared among the steps is unknown.", "A random 162 steps were searched again on PET-MAD alone, about three times as hard and from another seed. In rev-vdW-DF2 its top was over 0.1 eV lower (about 14% of a typical barrier) in 24, and that much higher in 11. Only 10 of the lower ones were converged saddles that lead to the products, and those were at most 0.5 eV lower.", "As a test of the program alone, VASP made r²SCAN+rVV10 single points on the same structures for 1099 steps of smaller fragments without spin. Its barriers differed from our DFT code's by a mean 0.004 eV (0.6% of their mean size), and by at most 0.03."], "outcome": "The top is a saddle that was converged on DFT's forces, with a negative curvature along its mode. DFT relaxations from its two sides gave the structures before and after it. Those could stop at 0.05 eV/Å, so either may be a shelf and no true minimum.", "top_above_the_reactants_eV": {"rev-vdW-DF2": 0.45, "r²SCAN+rVV10": 0.47, "optB88-vdW": 0.51, "RPBE": 0.76, "range": "0.31 eV, 57% of their mean size (0.06 eV without RPBE)"}, "reaction_energy_eV": {"rev-vdW-DF2": -0.4, "r²SCAN+rVV10": -0.56, "optB88-vdW": -0.28, "RPBE": -0.2, "range": "0.36 eV, 100% of their mean size (0.28 eV without RPBE)", "signs": "agree"}, "rates": {"about": "By transition-state theory, at kT/h over the highest in free energy of the top and the two sides, with no tunnelling, diffusion or count of equivalent paths. Where two fragments meet, a constant is per site, and is to be multiplied by both coverages. The adsorbate's atoms vibrate harmonically on a rigid slab, with imaginary modes and those under 50 cm⁻¹ raised to that, which understates the entropy of what is loosely bound.", "°C": [200, 300, 400], "forward": {"rev-vdW-DF2_zero_point_change_to_the_top_eV": -0.04, "rev-vdW-DF2_prefactor_over_the_top_at_300_°C_per_s": "7.6e+11", "log10_rate_constant_per_s": {"rev-vdW-DF2": [7.5, 8.3, 8.8], "r²SCAN+rVV10": [7.3, 8.1, 8.7], "optB88-vdW": [6.9, 7.8, 8.4], "RPBE": [4.3, 5.6, 6.5], "range": [3.2, 2.7, 2.3], "range_without_RPBE": [0.6, 0.5, 0.4]}}, "backward": {"rev-vdW-DF2_zero_point_change_to_the_top_eV": 0.01, "rev-vdW-DF2_prefactor_over_the_top_at_300_°C_per_s": "7.3e+12", "log10_rate_constant_per_s": {"rev-vdW-DF2": [3.7, 5.3, 6.4], "r²SCAN+rVV10": [1.7, 3.7, 5.1], "optB88-vdW": [4.2, 5.8, 6.8], "RPBE": [2.5, 4.3, 5.6], "range": [2.5, 2.1, 1.7], "range_without_RPBE": [2.5, 2.1, 1.7]}}}, "in_rev-vdW-DF2": {"apart": {"Mo(cyclo[CCHCHCHCHCH])(CO)3*": "Mo to 4 Mo; C to 1 Mo (×2); C to 2 Mo (×4); C to 3 Mo (×2); O to 2 Mo", "Mo(CO)3*": "Mo to 4 Mo; C to 3 Mo (×3); O to 1 Mo; O to 2 Mo", "cyclo[CCHCHCHCHCH]*": "C to 3 Mo; C to 2 Mo (×2); C to 1 Mo (×3)"}, "along_the_path": {"before": {"eV_against_the_top_on_the_structures_mesh": -0.36, "parting_Mo1–C2_Å": 2.24, "bonded": "Mo to 4 Mo; C to 1 Mo (×3); C to 2 Mo (×5); C to 3 Mo; O to 1 Mo (×2)"}, "top": {"eV_against_the_top_on_the_structures_mesh": 0.0, "parting_Mo1–C2_Å": 2.73, "bonded": "Mo to 4 Mo; C to 1 Mo (×3); C to 2 Mo (×4); C to 3 Mo (×2); O to 1 Mo (×2)"}, "after": {"eV_against_the_top_on_the_structures_mesh": -0.42, "parting_Mo1–C2_Å": 3.75, "bonded": "Mo to 4 Mo; C to 2 Mo (×4); C to 1 Mo (×2); C to 3 Mo (×3); O to 1 Mo (×2)"}}, "at_the_top": {"bonds_to_the_slab_Å": {"Mo1–Mo(s)": [2.59, 2.63, 2.81, 3.06], "C2–Mo(s)": [2.11], "C3–Mo(s)": [2.4, 2.46], "C5–Mo(s)": [2.42, 2.54], "C7–Mo(s)": [2.45, 2.52], "C9–Mo(s)": [2.28], "C11–Mo(s)": [2.36], "C13–Mo(s)": [2.1, 2.34, 2.37], "O14–Mo(s)": [2.09], "C15–Mo(s)": [2.02, 2.32], "C17–Mo(s)": [2.2, 2.37, 2.57], "O18–Mo(s)": [2.16]}, "own_bonds_Å": {"C2–C3": 1.46, "C3–C5": 1.48, "C5–C7": 1.47, "C7–C9": 1.44, "C2–C11": 1.45, "C9–C11": 1.44, "Mo1–C13": 2.19, "C13–O14": 1.31, "Mo1–C15": 2.62, "Mo1–O16": 2.17, "C15–O16": 1.26, "Mo1–C17": 2.02, "C17–O18": 1.27}, "bader_charge_e": -3.37, "bader_charges_e": {"Mo1": 0.94, "C2": -0.4, "C3": -0.24, "C5": -0.25, "C7": -0.23, "C9": -0.15, "C11": -0.2, "C13": -0.06, "O14": -1.07, "C15": 0.18, "O16": -1.14, "C17": 0.12, "O18": -1.1}, "work_function_eV": {"clean": 4.84, "with_it": 4.64}, "d_band_centre_of_the_bonded_atoms_when_clean_eV": -0.2, "largest_move_of_a_slab_atom_Å": 0.21, "wavenumbers_cm-1": "146i 85 109 124 138 170 187 196 217 242 250 275 277 292 317 322 326 363 373 387 401 404 423 437 460 485 533 553 598 748 767 794 827 834 856 897 953 958 1057 1107 1166 1191 1251 1296 1311 1347 1355 1365 1384 2884 2993 3010 3051 3053", "structure_Å": "Mo1 0.00 0.00 1.99; C2 -2.56 0.94 2.10; C3 -2.63 2.40 2.13; H4 -1.84 2.93 2.66; C5 -3.93 3.11 2.12; H6 -3.97 4.02 2.72; C7 -5.13 2.26 2.17; H8 -6.07 2.73 2.49; C9 -5.05 0.83 2.35; H10 -5.92 0.30 2.74; C11 -3.79 0.17 2.16; H12 -3.73 -0.91 2.41; C13 2.16 -0.01 1.60; O14 3.14 0.65 2.16; C15 0.03 -2.61 1.71; O16 -0.02 -2.00 2.81; C17 0.12 1.99 1.73; O18 0.22 3.17 2.18; Mo(s) -0.88 -1.41 -0.04; Mo(s) -1.77 1.20 0.16; Mo(s) 1.91 -1.46 0.10; Mo(s) 1.00 1.15 -0.10; Mo(s) -2.73 3.64 0.08; Mo(s) -5.38 3.68 0.10; Mo(s) -4.61 1.01 0.12; Mo(s) 3.67 1.09 0.19; Mo(s) 0.10 -3.92 0.18; Mo(s) 0.09 3.71 0.10"}}, "notes": ["Whatever has over nine atoms other than H is in a wider cell than the rest. Each energy is taken against its own cell's clean slab."], "doubts": ["Some of these results are doubtful; see the notes after them."], "notes_on_the_results": {"doubts": ["Mo(cyclo[CCHCHCHCHCH])(CO)3* has a ring that lies on the slab, and holds its Mo by only one carbon, so it's well on the way to splitting."]}, "run_times": ["a search for a fragment's poses with the learned potential PET-MAD (118 atoms): 1,536 s on 16 vCPUs (AMD EPYC).", "a search for a step's saddles with the learned potential PET-MAD (118 atoms): 2,981 s on 16 vCPUs (AMD EPYC).", "rev-vdW-DF2 search for a saddle and its ends in our DFT code, with the learned potential PET-MAD choosing the steps, 2 runs (118 atoms): 2,556 to 4,638 s each on 16 vCPUs (AMD EPYC).", "rev-vdW-DF2 relaxation of a slab in our DFT code (100 atoms): 112 s on 16 vCPUs (AMD EPYC).", "rev-vdW-DF2 single point on a slab in our DFT code, with a search for lower electronic states, 3 runs (100 to 118 atoms): 64 to 933 s each on 16 vCPUs (AMD EPYC).", "r²SCAN+rVV10 single point on a slab in our DFT code, with a search for lower electronic states, 2 runs (100 to 118 atoms): 253 to 452 s each on 16 vCPUs (AMD EPYC).", "optB88-vdW single point on a slab in our DFT code, with a search for lower electronic states, 2 runs (100 to 118 atoms): 78 to 178 s each on 16 vCPUs (AMD EPYC).", "RPBE single point on a slab in our DFT code, with a search for lower electronic states, 2 runs (100 to 118 atoms): 63 to 205 s each on 16 vCPUs (AMD EPYC).", "searches for saddles and their ends with a learned potential, and not DFT (118 atoms): 31 s on one shared H100.", "rev-vdW-DF2 force constants of an adsorbate by finite differences in our DFT code, 3 runs (118 atoms): 1,853 to 2,207 s each on 16 vCPUs (AMD EPYC)."]}